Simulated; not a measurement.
{"formula": "La2Ga3Al3", "space_group": "P-6m2", "property": "Bader charges", "method": {"name": "r²SCAN, with Bader's analysis of the density", "program": "our DFT code", "known_error": "In our tests on over 100 crystals, our DFT code's and VASP's mean charges of an element differed by 0.01 e in the median, and by about 0.3 e at most, in perchlorates, where our DFT code's match a calculation with all the electrons."}, "notes": ["Sites are numbered by element in the order of the structure's list, and are given only where an element's atoms differ by 0.05 e or more.", "A Bader charge is not an oxidation state: in a salt it's usually smaller, and in an alloy it also counts how the atoms share the space.", "Our own script averages the atoms' charges, and gives any maximum of the density on a bond between two like atoms of a non-metal or metalloid to those atoms.", "Electrons between the atoms, as in an electride, count as an atom's unless the density has a maximum there."], "structure": {"cell": {"a": 6.718, "c": 4.483}, "sites": [["La", "1a", 0, 0, 0], ["La", "1d", "1/3", "2/3", 0.5], ["Ga", "3j", 0.5296, 0.4704, 0], ["Al", "3k", 0.8027, 0.1973, 0.5]], "relaxed_in": "r²SCAN", "starting_structure": "a calculated one from the Open Quantum Materials Database"}, "values": {"mean_charges_e": {"La": 1.32, "Ga": -0.93, "Al": 0.05}, "charges_of_unlike_sites_e": {"La1": 1.27, "La2": 1.37}, "mean_basin_volumes_Å3": {"La": 23.8, "Ga": 23.5, "Al": 19.0}}, "ground_state": {"method": "r²SCAN", "program": "our DFT code", "energy_above_hull_meV_per_atom": 43, "magnetic_order": "none"}, "run_times": {"this_property": ["Our DFT code, r²SCAN single point with Bader charges (8 atoms, 704 k-points): 24 s on 4 vCPUs (AMD EPYC)."]}}